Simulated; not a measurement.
{"formula": "SiO2", "space_group": "Cmc2_1", "property": "Raman spectrum", "method": {"name": "harmonic modes at Γ, from force constants, Born charges and Raman tensors by perturbation theory in r²SCAN, with Placzek's formula for a powder's areas at 532 nm and 300 K, off resonance", "program": "The DFT code, with our own scripts for the modes, their symmetries and their areas", "known_error": "In our tests on 40 insulators, half of 110 measured Raman lines were met within 1.4%, and nine in ten within 7%; the line of largest area was the one that is measured strongest in 8 of 10 crystals (whose spectra we took from memory), and no efficiency was set against a measured one."}, "notes": ["Strongest means of largest area. Widths aren't calculated, and a narrow line may stand taller.", "Only a few kinds of bond are examined in naming a mode's motion, so it may also stretch others.", "Wavevectors q are in the reciprocal axes of the conventional cell.", "The remaining notes are on the crystal's structure and ground state.", "The gap in r²SCAN is typically 20 to 30% too narrow, by our tests."], "caution": "Some of these results are doubtful; see the notes after them.", "values": {"lines_allowed_by_symmetry": 105, "strongest_line_cm-1": 206, "strongest_line_percent_of_area": 22, "strongest_line_efficiency_1e-9_per_cm_per_sr": 9.1, "total_efficiency_1e-9_per_cm_per_sr": 42, "lines": [{"frequency_cm-1": 2, "symmetry": "A2", "area_percent_of_strongest": null, "kinetic_energy_and_motion": "O 80%, Si 20%"}, {"frequency_cm-1": 23, "symmetry": "A2", "area_percent_of_strongest": null, "kinetic_energy_and_motion": "O 86%"}, {"frequency_cm-1": 35, "symmetry": "B1", "area_percent_of_strongest": null, "kinetic_energy_and_motion": "O 75%, Si 25%"}, {"frequency_cm-1": 65, "symmetry": "B1", "area_percent_of_strongest": 2, "kinetic_energy_and_motion": "O 73%, Si 27%"}, {"frequency_cm-1": 78, "symmetry": "A1", "area_percent_of_strongest": 13, "kinetic_energy_and_motion": "O 72%, Si 28%"}, {"frequency_cm-1": 82, "symmetry": "A1", "area_percent_of_strongest": 12, "kinetic_energy_and_motion": "O 66%, Si 34%"}, {"frequency_cm-1": 87, "symmetry": "A2", "area_percent_of_strongest": "<1", "kinetic_energy_and_motion": "O 77%, Si 23%"}, {"frequency_cm-1": 89, "symmetry": "B2", "area_percent_of_strongest": "<1", "kinetic_energy_and_motion": "O 63%, Si 37%"}, {"frequency_cm-1": 97, "symmetry": "B2", "area_percent_of_strongest": "<1", "kinetic_energy_and_motion": "O 80%, Si 20%"}, {"frequency_cm-1": 112, "symmetry": "A1", "area_percent_of_strongest": 7, "kinetic_energy_and_motion": "O 62%, Si 38%"}, {"frequency_cm-1": 113, "symmetry": "B1", "area_percent_of_strongest": 4, "kinetic_energy_and_motion": "O 75%, Si 25%"}, {"frequency_cm-1": 137, "symmetry": "A2", "area_percent_of_strongest": 5, "kinetic_energy_and_motion": "O 80%, Si 20%"}, {"frequency_cm-1": 139, "symmetry": "B2", "area_percent_of_strongest": "<1", "kinetic_energy_and_motion": "O 87%"}, {"frequency_cm-1": 140, "symmetry": "A1", "area_percent_of_strongest": 3, "kinetic_energy_and_motion": "O 87%"}, {"frequency_cm-1": 145, "symmetry": "B1", "area_percent_of_strongest": "<1", "kinetic_energy_and_motion": "O 91%"}, {"frequency_cm-1": 165, "symmetry": "A2", "area_percent_of_strongest": "<1", "kinetic_energy_and_motion": "O 80%, Si 20%"}, {"frequency_cm-1": 192, "symmetry": "B1", "area_percent_of_strongest": "<1", "kinetic_energy_and_motion": "O 73%, Si 27%"}, {"frequency_cm-1": 197, "symmetry": "B2", "area_percent_of_strongest": 1, "kinetic_energy_and_motion": "O 72%, Si 28%"}, {"frequency_cm-1": 206, "symmetry": "A1", "area_percent_of_strongest": 100, "kinetic_energy_and_motion": "O 88%"}, {"frequency_cm-1": 223, "symmetry": "A1", "area_percent_of_strongest": 1, "kinetic_energy_and_motion": "O 85%, Si 15%"}, {"frequency_cm-1": 236, "symmetry": "A2", "area_percent_of_strongest": "<1", "kinetic_energy_and_motion": "O 70%, Si 30%"}, {"frequency_cm-1": 251, "symmetry": "B1", "area_percent_of_strongest": "<1", "kinetic_energy_and_motion": "O 84%, Si 16%"}, {"frequency_cm-1": 252, "symmetry": "A2", "area_percent_of_strongest": "<1", "kinetic_energy_and_motion": "O 72%, Si 28%"}, {"frequency_cm-1": 256, "symmetry": "B2", "area_percent_of_strongest": 4, "kinetic_energy_and_motion": "O 87%"}, {"frequency_cm-1": 258, "symmetry": "A1", "area_percent_of_strongest": 48, "kinetic_energy_and_motion": "O 86%"}, {"frequency_cm-1": 270, "symmetry": "B2", "area_percent_of_strongest": 1, "kinetic_energy_and_motion": "O 59%, Si 41%"}, {"frequency_cm-1": 272, "symmetry": "B1", "area_percent_of_strongest": "<1", "kinetic_energy_and_motion": "O 95%"}, {"frequency_cm-1": 284, "symmetry": "A2", "area_percent_of_strongest": "<1", "kinetic_energy_and_motion": "O 91%"}, {"frequency_cm-1": 286, "symmetry": "A1", "area_percent_of_strongest": 25, "kinetic_energy_and_motion": "O 70%, Si 30%"}, {"frequency_cm-1": 294, "symmetry": "B2", "area_percent_of_strongest": "<1", "kinetic_energy_and_motion": "O 82%, Si 18%"}, {"frequency_cm-1": 299, "symmetry": "B1", "area_percent_of_strongest": "<1", "kinetic_energy_and_motion": "O 88%"}, {"frequency_cm-1": 328, "symmetry": "B2", "area_percent_of_strongest": "<1", "kinetic_energy_and_motion": "O 89%"}, {"frequency_cm-1": 333, "symmetry": "A2", "area_percent_of_strongest": 2, "kinetic_energy_and_motion": "O 73%, Si 27%"}, {"frequency_cm-1": 336, "symmetry": "A1", "area_percent_of_strongest": 77, "kinetic_energy_and_motion": "O 85%, Si 15%"}, {"frequency_cm-1": 342, "symmetry": "A2", "area_percent_of_strongest": "<1", "kinetic_energy_and_motion": "O 66%, Si 34%"}, {"frequency_cm-1": 345, "symmetry": "B1", "area_percent_of_strongest": "<1", "kinetic_energy_and_motion": "O 97%"}, {"frequency_cm-1": 357, "symmetry": "A1", "area_percent_of_strongest": 24, "kinetic_energy_and_motion": "O 74%, Si 26%"}, {"frequency_cm-1": 363, "symmetry": "B2", "area_percent_of_strongest": "<1", "kinetic_energy_and_motion": "O 74%, Si 26%"}, {"frequency_cm-1": 371, "symmetry": "A2", "area_percent_of_strongest": "<1", "kinetic_energy_and_motion": "O 97%"}, {"frequency_cm-1": 385, "symmetry": "A1", "area_percent_of_strongest": "<1", "kinetic_energy_and_motion": "O 71%, Si 29%"}, {"frequency_cm-1": 387, "symmetry": "A2", "area_percent_of_strongest": "<1", "kinetic_energy_and_motion": "O 89%"}, {"frequency_cm-1": 393, "symmetry": "B2", "area_percent_of_strongest": "<1", "kinetic_energy_and_motion": "O 78%, Si 22%"}, {"frequency_cm-1": 398, "symmetry": "A2", "area_percent_of_strongest": 1, "kinetic_energy_and_motion": "O 88%"}, {"frequency_cm-1": 398, "symmetry": "B1", "area_percent_of_strongest": "<1", "kinetic_energy_and_motion": "O 66%, Si 34%"}, {"frequency_cm-1": 404, "symmetry": "B1", "area_percent_of_strongest": "<1", "kinetic_energy_and_motion": "O 88%"}, {"frequency_cm-1": 418, "symmetry": "A1", "area_percent_of_strongest": 3, "kinetic_energy_and_motion": "O 64%, Si 36%"}, {"frequency_cm-1": 421, "symmetry": "B2", "area_percent_of_strongest": "<1", "kinetic_energy_and_motion": "O 94%"}, {"frequency_cm-1": 425, "symmetry": "B1", "area_percent_of_strongest": "<1", "kinetic_energy_and_motion": "O 80%, Si 20%"}, {"frequency_cm-1": 429, "symmetry": "A2", "area_percent_of_strongest": "<1", "kinetic_energy_and_motion": "O 71%, Si 29%"}, {"frequency_cm-1": 429, "symmetry": "A1", "area_percent_of_strongest": 4, "kinetic_energy_and_motion": "O 74%, Si 26%"}, {"frequency_cm-1": 437, "symmetry": "B2", "area_percent_of_strongest": 8, "kinetic_energy_and_motion": "O 72%, Si 28%"}, {"frequency_cm-1": 438, "symmetry": "A1", "area_percent_of_strongest": 65, "kinetic_energy_and_motion": "O 78%, Si 22%"}, {"frequency_cm-1": 444, "symmetry": "B1", "area_percent_of_strongest": "<1", "kinetic_energy_and_motion": "O 79%, Si 21%"}, {"frequency_cm-1": 449, "symmetry": "A2", "area_percent_of_strongest": "<1", "kinetic_energy_and_motion": "O 77%, Si 23%"}, {"frequency_cm-1": 454, "symmetry": "B2", "area_percent_of_strongest": "<1", "kinetic_energy_and_motion": "O 74%, Si 26%"}, {"frequency_cm-1": 457, "symmetry": "A1", "area_percent_of_strongest": "<1", "kinetic_energy_and_motion": "O 67%, Si 33%"}, {"frequency_cm-1": 458, "symmetry": "B1", "area_percent_of_strongest": "<1", "kinetic_energy_and_motion": "O 74%, Si 26%"}, {"frequency_cm-1": 467, "symmetry": "B2", "area_percent_of_strongest": "<1", "kinetic_energy_and_motion": "O 74%, Si 26%"}, {"frequency_cm-1": 523, "symmetry": "B2", "area_percent_of_strongest": "<1", "kinetic_energy_and_motion": "O 58%, Si 42%"}, {"frequency_cm-1": 533, "symmetry": "A2", "area_percent_of_strongest": "<1", "kinetic_energy_and_motion": "O 58%, Si 42%"}, {"frequency_cm-1": 543, "symmetry": "B1", "area_percent_of_strongest": "<1", "kinetic_energy_and_motion": "O 58%, Si 42%"}, {"frequency_cm-1": 553, "symmetry": "A1", "area_percent_of_strongest": 1, "kinetic_energy_and_motion": "Si 56%, O 44%"}, {"frequency_cm-1": 569, "symmetry": "A1", "area_percent_of_strongest": 9, "kinetic_energy_and_motion": "Si 51%, O 49%"}, {"frequency_cm-1": 635, "symmetry": "B2", "area_percent_of_strongest": "<1", "kinetic_energy_and_motion": "Si 56%, O 44%"}, {"frequency_cm-1": 689, "symmetry": "A2", "area_percent_of_strongest": "<1", "kinetic_energy_and_motion": "Si 80%, O 20%"}, {"frequency_cm-1": 710, "symmetry": "B1", "area_percent_of_strongest": "<1", "kinetic_energy_and_motion": "Si 72%, O 28%"}, {"frequency_cm-1": 748, "symmetry": "B2", "area_percent_of_strongest": "<1", "kinetic_energy_and_motion": "Si 76%, O 24%"}, {"frequency_cm-1": 749, "symmetry": "A1", "area_percent_of_strongest": 6, "kinetic_energy_and_motion": "Si 72%, O 28%"}, {"frequency_cm-1": 752, "symmetry": "B2", "area_percent_of_strongest": "<1", "kinetic_energy_and_motion": "Si 81%, O 19%"}, {"frequency_cm-1": 775, "symmetry": "B2", "area_percent_of_strongest": 1, "kinetic_energy_and_motion": "Si 87%; stretches Si–O"}, {"frequency_cm-1": 775, "symmetry": "A1", "area_percent_of_strongest": "<1", "kinetic_energy_and_motion": "Si 85%, O 15%; stretches Si–O"}, {"frequency_cm-1": 776, "symmetry": "B2", "area_percent_of_strongest": "<1", "kinetic_energy_and_motion": "Si 84%, O 16%; stretches Si–O"}, {"frequency_cm-1": 777, "symmetry": "B1", "area_percent_of_strongest": "<1", "kinetic_energy_and_motion": "Si 87%; stretches Si–O"}, {"frequency_cm-1": 782, "symmetry": "A2", "area_percent_of_strongest": 1, "kinetic_energy_and_motion": "Si 90%"}, {"frequency_cm-1": 787, "symmetry": "A2", "area_percent_of_strongest": "<1", "kinetic_energy_and_motion": "Si 91%; stretches Si–O"}, {"frequency_cm-1": 794, "symmetry": "A1", "area_percent_of_strongest": 4, "kinetic_energy_and_motion": "Si 85%, O 15%; stretches Si–O"}, {"frequency_cm-1": 798, "symmetry": "B1", "area_percent_of_strongest": "<1", "kinetic_energy_and_motion": "Si 88%"}, {"frequency_cm-1": 802, "symmetry": "A1", "area_percent_of_strongest": 2, "kinetic_energy_and_motion": "Si 83%, O 17%"}, {"frequency_cm-1": 807, "symmetry": "B1", "area_percent_of_strongest": "<1", "kinetic_energy_and_motion": "Si 90%"}, {"frequency_cm-1": 808, "symmetry": "A2", "area_percent_of_strongest": "<1", "kinetic_energy_and_motion": "Si 83%, O 17%; stretches Si–O"}, {"frequency_cm-1": 811, "symmetry": "B2", "area_percent_of_strongest": "<1", "kinetic_energy_and_motion": "Si 83%, O 17%; stretches Si–O"}, {"frequency_cm-1": 1077, "symmetry": "A1", "area_percent_of_strongest": 1, "kinetic_energy_and_motion": "O 78%, Si 22%; stretches Si–O"}, {"frequency_cm-1": 1077, "symmetry": "B2", "area_percent_of_strongest": "<1", "kinetic_energy_and_motion": "O 78%, Si 22%; stretches Si–O"}, {"frequency_cm-1": 1084, "symmetry": "A1", "area_percent_of_strongest": "<1", "kinetic_energy_and_motion": "O 76%, Si 24%; stretches Si–O"}, {"frequency_cm-1": 1085, "symmetry": "B1", "area_percent_of_strongest": "<1", "kinetic_energy_and_motion": "O 76%, Si 24%; stretches Si–O"}, {"frequency_cm-1": 1086, "symmetry": "A2", "area_percent_of_strongest": "<1", "kinetic_energy_and_motion": "O 77%, Si 23%; stretches Si–O"}, {"frequency_cm-1": 1086, "symmetry": "A1", "area_percent_of_strongest": "<1", "kinetic_energy_and_motion": "O 77%, Si 23%; stretches Si–O"}, {"frequency_cm-1": 1094, "symmetry": "A2", "area_percent_of_strongest": "<1", "kinetic_energy_and_motion": "O 76%, Si 24%; stretches Si–O"}, {"frequency_cm-1": 1095, "symmetry": "B2", "area_percent_of_strongest": "<1", "kinetic_energy_and_motion": "O 76%, Si 24%; stretches Si–O"}, {"frequency_cm-1": 1100, "symmetry": "B1", "area_percent_of_strongest": "<1", "kinetic_energy_and_motion": "O 76%, Si 24%; stretches Si–O"}, {"frequency_cm-1": 1100, "symmetry": "A1", "area_percent_of_strongest": "<1", "kinetic_energy_and_motion": "O 77%, Si 23%; stretches Si–O"}, {"frequency_cm-1": 1100, "symmetry": "B2", "area_percent_of_strongest": "<1", "kinetic_energy_and_motion": "O 78%, Si 22%; stretches Si–O"}, {"frequency_cm-1": 1103, "symmetry": "A2", "area_percent_of_strongest": "<1", "kinetic_energy_and_motion": "O 77%, Si 23%; stretches Si–O"}, {"frequency_cm-1": 1105, "symmetry": "B1", "area_percent_of_strongest": "<1", "kinetic_energy_and_motion": "O 77%, Si 23%; stretches Si–O"}, {"frequency_cm-1": 1161, "symmetry": "B2", "area_percent_of_strongest": "<1", "kinetic_energy_and_motion": "O 93%; stretches Si–O"}, {"frequency_cm-1": 1178, "symmetry": "B2", "area_percent_of_strongest": "<1", "kinetic_energy_and_motion": "O 91%; stretches Si–O"}, {"frequency_cm-1": 1180, "symmetry": "A2", "area_percent_of_strongest": "<1", "kinetic_energy_and_motion": "O 87%; stretches Si–O"}, {"frequency_cm-1": 1190, "symmetry": "A1", "area_percent_of_strongest": "<1", "kinetic_energy_and_motion": "O 87%; stretches Si–O"}, {"frequency_cm-1": 1191, "symmetry": "B1", "area_percent_of_strongest": "<1", "kinetic_energy_and_motion": "O 86%; stretches Si–O"}, {"frequency_cm-1": 1209, "symmetry": "B2", "area_percent_of_strongest": "<1", "kinetic_energy_and_motion": "O 78%, Si 22%; stretches Si–O"}, {"frequency_cm-1": 1223, "symmetry": "A1", "area_percent_of_strongest": "<1", "kinetic_energy_and_motion": "O 76%, Si 24%; stretches Si–O"}, {"frequency_cm-1": 1233, "symmetry": "B2", "area_percent_of_strongest": "<1", "kinetic_energy_and_motion": "O 75%, Si 25%; stretches Si–O"}, {"frequency_cm-1": 1236, "symmetry": "A1", "area_percent_of_strongest": 1, "kinetic_energy_and_motion": "O 79%, Si 21%; stretches Si–O"}, {"frequency_cm-1": 1238, "symmetry": "A2", "area_percent_of_strongest": 1, "kinetic_energy_and_motion": "O 73%, Si 27%; stretches Si–O"}, {"frequency_cm-1": 1239, "symmetry": "B1", "area_percent_of_strongest": "<1", "kinetic_energy_and_motion": "O 74%, Si 26%; stretches Si–O"}], "optical_modes_by_where_symmetry_allows_them": {"Raman": "25A2", "Raman and infrared": "28A1 + 24B1 + 28B2"}, "mean_electronic_permittivity": 1.98}, "measured": ["Measured on SiO2 (amorphous): electronic permittivity 2.25.", "Measured on SiO2 (α-quartz, P3121): electronic permittivity 2.4.", "Measured on SiO2 (amorphous): electronic permittivity 2.098 (extrapolated from visible refractive index, refractive index dispersion)."], "structure": {"cell": {"a": 14.031, "b": 17.374, "c": 5.054}, "sites": [["Si", "4a", 0, 0.1218, 0], ["Si", "4a", 0, 0.2262, 0.5], ["Si", "8b", 0.2043, 0.0487, 0.0664], ["Si", "8b", 0.2061, 0.2887, 0.5673], ["O", "4a", 0, 0.1535, 0.6996], ["O", "4a", 0, 0.1945, 0.1996], ["O", "8b", 0.0925, 0.279, 0.5477], ["O", "8b", 0.0924, 0.0692, 0.0478], ["O", "8b", 0.2288, 0.0193, 0.3607], ["O", "8b", 0.2322, 0.3767, 0.4992], ["O", "8b", 0.2414, 0.2688, 0.8633]], "relaxed_in": "r²SCAN", "starting_structure": "a calculated one from the Materials Project"}, "ground_state": {"method": "r²SCAN", "program": "dft", "energy_above_hull_meV_per_atom": 13, "magnetic_order": "none"}, "notes_on_the_results": {"notes": ["Its lines under 50 cm⁻¹ aren't counted among the strongest, in the shares or in the efficiencies. They lie close to the laser's own line, and their areas go nearly as the inverse square of an unsure frequency. As calculated, and in percent of the strongest line above 50 cm⁻¹, those areas are 2534 at 2, 5 at 23 and 10 at 35 cm⁻¹.", "The line at 336 cm⁻¹ is 77% as strong as the strongest, so the calculation's error could make them change places.", "For the three strongest lines above 50 cm⁻¹, the sites with at least 15% of the kinetic energy are: O6 (31%), O7 (25%) and O5 (16%) in the A1 line at 206 cm⁻¹; O7 (30%) and O5 (16%) in the A1 line at 336 cm⁻¹; O7 (18%) and O3 (17%) in the A1 line at 438 cm⁻¹. An element's sites are numbered in the structure's order.", "The lowest frequency is too near zero to tell whether the crystal would distort, since for such a vibration a real one under 20 cm⁻¹ can't be told from an imaginary one.", "Polar modes are given at their transverse frequencies, with only the Raman area that is scattered within about 15 cm⁻¹ of those. Their longitudinal and oblique waves scatter at other frequencies, up to 1270 cm⁻¹, and are left out of the lines, the total and the shares.", "Its harmonic spectrum, by frozen waves, has a mode of 20i cm⁻¹ at q = (1, 0, 1/2), so the crystal may distort at 0 K, and all of this is for the undistorted structure.", "The remaining notes are on the crystal's structure and ground state.", "The crystal lies 13 meV per atom above another structure of this formula, a measured one (COD 9005017) in space group P3_221."]}, "run_times": {"this_property": ["r²SCAN DFPT Γ-point phonons, permittivity and Born charges with their ground state (36 atoms, 16 k-points, further k-points of its own for the field's response): 57 s on 16 vCPUs (AMD EPYC).", "r²SCAN DFPT Raman tensors and χ⁽²⁾ with their ground state (36 atoms, 12 k-points, 20-point k-mesh for the density and further k-points of its own for the field's response): 64 s on 16 vCPUs (AMD EPYC).", "Together these used 32 vCPU-minutes."]}}